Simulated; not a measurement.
{"material": "amorphous Pr₀.₈Al₀.₂O₁.₅ on 4H-SiC", "family": "amorphous insulators on GaN and silicon carbide", "design": {"channel": "4H-SiC", "host": "Pr", "guest": "Al", "share": 0.2, "nitrogen": 0}, "what": "one periodic stack of amorphous Pr₀.₈Al₀.₂O₁.₅ and 4H-SiC(0001), with two interfaces", "formula": "Al7Pr29C120H24O66Si120", "method": "Quenched from the melt with the learned potential PET-MAD, and partly relaxed in r²SCAN (our DFT code) with the channel's inner planes held. The barriers use this stack's line-up, HSE06 edges for the channel, and dielectric-dependent PBE0 edges for the vibrating glass. The channel is two mirrored halves, whose backs are capped with hydrogen and face each other across a gap.", "check_against_measurements": {"summary": "Barriers for holes were compared with 18 photoemission values from three groups, mostly of simple oxides on GaN. A change of insulator within one group's values was 0.63 eV off, against 1.03 eV for predicting no change, but among the metal oxides alone it was hardly better than predicting no change. Barriers for electrons failed the same check (1.6 eV off, no better than no change), and oxynitrides, the interface's own dipole and the other properties are unchecked.", "properties": {"barrier for holes": {"bar": "missed, with an error in a change of 0.63 eV, where 0.5 was allowed and predicting no change gives 1.03", "least_change_taken_as_resolved": "0.65 eV"}}, "failed": {"barrier for electrons": "an error in a change of 1.63 eV, against a bar of 0.50 and 1.60 for predicting no change"}}, "known_limit": "Against 12 measured cases on GaN and SiC, ten of this method's conduction edges were within about 0.8 eV, as often high as low. MgO's was about 3 eV too low, and that of an oxide of Al and Ti 1.5 eV too high. So a change in the barrier for electrons between insulators was no better than predicting none. Where our DFT code holds a lanthanide's 4f shell in the core, it uses pslibrary's PAW files with an added f projector. That projector was set by agreement with VASP, so a repeat in VASP isn't wholly independent.", "caveats": ["The learned potential treated Pr as La. DFT has Pr with its 4f shell in the core, so the edges leave out any 4f levels.", "By our own rule, a cell is partly crystallised if its cations' strongest Bragg peak is over half a perfect crystal's. Glassy ones have 0.15 to 0.4 of it, and some lie between.", "The hybrid's gaps of these glasses can miss those of real films by about 2 eV either way. Silica's is 9.9 eV against a measured 8.9 (Afanas'ev and Stesmans, 2000), and MgO's barriers on GaN are 2.3 eV for holes and 0.1 for electrons, against a measured 1.2 and 2.8 (Supardan and colleagues, 2019)."], "quench_ps": 13.8, "partly_crystallised": false, "strongest_bragg_peak_of_the_cations": 0.392, "barriers_ev": {"electrons": 0.139, "holes": 1.973}, "r2scan_gap_at_one_k_point_ev": 1.766, "largest_force_left_ev_angstrom": 0.233, "structure_from_learned_potential": {"lattice_angstrom": [[9.228, 5.328, 0.0], [-9.228, 5.328, 0.0], [0.0, 0.0, 45.99]], "sites_fractional": [["Si", 0.9978, 0.4986, 0.596], ["Si", 0.17, 0.8337, 0.5964], ["Si", 0.001, 0.9981, 0.5953], ["Si", 0.1671, 0.3356, 0.5957], ["Si", 0.3292, 0.6615, 0.5969], ["Si", 0.3329, 0.1639, 0.5981], ["Si", 0.5012, 0.4981, 0.5949], ["Si", 0.6667, 0.8301, 0.5955], ["Si", 0.5044, 0.0016, 0.5961], ["Si", 0.668, 0.3327, 0.5969], ["Si", 0.8344, 0.6655, 0.5939], ["Si", 0.8341, 0.1635, 0.5949], ["C", 0.1658, 0.6648, 0.5826], ["C", 0.3356, 0.0003, 0.5827], ["C", 0.1675, 0.167, 0.5832], ["C", 0.3348, 0.4994, 0.5822], ["C", 0.4985, 0.8297, 0.5834], ["C", 0.5, 0.33, 0.5831], ["C", 0.6669, 0.6655, 0.5815], ["C", 0.8332, 0.9967, 0.5816], ["C", 0.6699, 0.1685, 0.5824], ["C", 0.8328, 0.4977, 0.5819], ["C", 0.0025, 0.833, 0.5822], ["C", 0.9995, 0.3327, 0.5822], ["Si", 0.1666, 0.6665, 0.5414], ["Si", 0.3337, 0.0003, 0.5416], ["Si", 0.1671, 0.1669, 0.5415], ["Si", 0.3336, 0.5001, 0.5411], ["Si", 0.4992, 0.8323, 0.5416], ["Si", 0.4998, 0.3321, 0.5415], ["Si", 0.6665, 0.6666, 0.5406], ["Si", 0.8332, 0.9993, 0.5408], ["Si", 0.6671, 0.1675, 0.5412], ["Si", 0.8331, 0.4991, 0.5409], ["Si", 0.0007, 0.8335, 0.541], ["Si", 0.9998, 0.3333, 0.5411], ["C", 0.1667, 0.5, 0.5276], ["C", 0.3333, 0.8333, 0.5276], ["C", 0.1667, 1.0, 0.5276], ["C", 0.3333, 0.3333, 0.5276], ["C", 0.5, 0.6667, 0.5276], ["C", 0.5, 0.1667, 0.5276], ["C", 0.6667, 0.5, 0.5276], ["C", 0.8333, 0.8333, 0.5276], ["C", 0.6667, 1.0, 0.5276], ["C", 0.8333, 0.3333, 0.5276], ["C", 0.0, 0.6667, 0.5276], ["C", 0.0, 0.1667, 0.5276], ["Si", 0.1667, 0.5, 0.4864], ["Si", 0.3333, 0.8333, 0.4864], ["Si", 0.1667, 1.0, 0.4864], ["Si", 0.3333, 0.3333, 0.4864], ["Si", 0.5, 0.6667, 0.4864], ["Si", 0.5, 0.1667, 0.4864], ["Si", 0.6667, 0.5, 0.4864], ["Si", 0.8333, 0.8333, 0.4864], ["Si", 0.6667, 1.0, 0.4864], ["Si", 0.8333, 0.3333, 0.4864], ["Si", 0.0, 0.6667, 0.4864], ["Si", 0.0, 0.1667, 0.4864], ["C", 0.1667, 0.6667, 0.4727], ["C", 0.3333, 0.0, 0.4727], ["C", 0.1667, 0.1667, 0.4727], ["C", 0.3333, 0.5, 0.4727], ["C", 0.5, 0.8333, 0.4727], ["C", 0.5, 0.3333, 0.4727], ["C", 0.6667, 0.6667, 0.4727], ["C", 0.8333, 0.0, 0.4727], ["C", 0.6667, 0.1667, 0.4727], ["C", 0.8333, 0.5, 0.4727], ["C", 0.0, 0.8333, 0.4727], ["C", 0.0, 0.3333, 0.4727], ["Si", 0.1667, 0.6667, 0.4316], ["Si", 0.3333, 0.0, 0.4316], ["Si", 0.1667, 0.1667, 0.4316], ["Si", 0.3333, 0.5, 0.4316], ["Si", 0.5, 0.8333, 0.4316], ["Si", 0.5, 0.3333, 0.4316], ["Si", 0.6667, 0.6667, 0.4316], ["Si", 0.8333, 0.0, 0.4316], ["Si", 0.6667, 0.1667, 0.4316], ["Si", 0.8333, 0.5, 0.4316], ["Si", 0.0, 0.8333, 0.4316], ["Si", 0.0, 0.3333, 0.4316], ["C", 1.0, 0.5, 0.4181], ["C", 0.1667, 0.8333, 0.4181], ["C", 0.0, 0.0, 0.4181], ["C", 0.1667, 0.3333, 0.4181], ["C", 0.3333, 0.6667, 0.4181], ["C", 0.3333, 0.1667, 0.4181], ["C", 0.5, 0.5, 0.4181], ["C", 0.6667, 0.8333, 0.4181], ["C", 0.5, 1.0, 0.4181], ["C", 0.6667, 0.3333, 0.4181], ["C", 0.8333, 0.6667, 0.4181], ["C", 0.8333, 0.1667, 0.4181], ["Si", 1.0, 0.5, 0.3769], ["Si", 0.1667, 0.8333, 0.3769], ["Si", 0.0, 0.0, 0.3769], ["Si", 0.1667, 0.3333, 0.3769], ["Si", 0.3333, 0.6667, 0.3769], ["Si", 0.3333, 0.1667, 0.3769], ["Si", 0.5, 0.5, 0.3769], ["Si", 0.6667, 0.8333, 0.3769], ["Si", 0.5, 1.0, 0.3769], ["Si", 0.6667, 0.3333, 0.3769], ["Si", 0.8333, 0.6667, 0.3769], ["Si", 0.8333, 0.1667, 0.3769], ["C", 0.1667, 0.6667, 0.3632], ["C", 0.3333, 0.0, 0.3632], ["C", 0.1667, 0.1667, 0.3632], ["C", 0.3333, 0.5, 0.3632], ["C", 0.5, 0.8333, 0.3632], ["C", 0.5, 0.3333, 0.3632], ["C", 0.6667, 0.6667, 0.3632], ["C", 0.8333, 0.0, 0.3632], ["C", 0.6667, 0.1667, 0.3632], ["C", 0.8333, 0.5, 0.3632], ["C", 0.0, 0.8333, 0.3632], ["C", 0.0, 0.3333, 0.3632], ["H", 0.1667, 0.6667, 0.3399], ["H", 0.3333, 0.0, 0.3399], ["H", 0.1667, 0.1667, 0.3399], ["H", 0.3333, 0.5, 0.3399], ["H", 0.5, 0.8333, 0.3399], ["H", 0.5, 0.3333, 0.3399], ["H", 0.6667, 0.6667, 0.3399], ["H", 0.8333, 0.0, 0.3399], ["H", 0.6667, 0.1667, 0.3399], ["H", 0.8333, 0.5, 0.3399], ["H", 0.0, 0.8333, 0.3399], ["H", 0.0, 0.3333, 0.3399], ["Si", 0.003, 0.5019, 0.9984], ["Si", 0.1656, 0.836, 0.9989], ["Si", 0.9989, 0.004, 0.9975], ["Si", 0.1716, 0.3381, 0.9993], ["Si", 0.3331, 0.669, 0.0058], ["Si", 0.3354, 0.1737, 0.9993], ["Si", 0.5053, 0.5108, 0.0013], ["Si", 0.6609, 0.8369, 0.0009], ["Si", 0.4975, 0.0037, 0.9992], ["Si", 0.6688, 0.3417, 0.998], ["Si", 0.8333, 0.6752, 0.0003], ["Si", 0.8309, 0.1706, 0.9978], ["C", 0.1644, 0.6694, 0.014], ["C", 0.3319, 0.0035, 0.013], ["C", 0.1664, 0.1692, 0.0129], ["C", 0.3345, 0.5024, 0.015], ["C", 0.4981, 0.8394, 0.0152], ["C", 0.5025, 0.3397, 0.0133], ["C", 0.6689, 0.6747, 0.0151], ["C", 0.8324, 0.0041, 0.0124], ["C", 0.6652, 0.1714, 0.0124], ["C", 0.8362, 0.5056, 0.0124], ["C", 0.0019, 0.8394, 0.0131], ["C", 0.0012, 0.3353, 0.0125], ["Si", 0.1659, 0.667, 0.0551], ["Si", 0.3329, 0.0007, 0.0543], ["Si", 0.1661, 0.1666, 0.0541], ["Si", 0.3332, 0.4998, 0.0556], ["Si", 0.4998, 0.8346, 0.0557], ["Si", 0.5007, 0.3341, 0.0544], ["Si", 0.6675, 0.6681, 0.0553], ["Si", 0.8338, 0.0011, 0.054], ["Si", 0.6665, 0.1677, 0.0539], ["Si", 0.8337, 0.5005, 0.054], ["Si", 0.0006, 0.8349, 0.0543], ["Si", 0.9998, 0.3332, 0.054], ["C", 0.1667, 0.5, 0.0683], ["C", 0.3333, 0.8333, 0.0683], ["C", 0.1667, 1.0, 0.0683], ["C", 0.3333, 0.3333, 0.0683], ["C", 0.5, 0.6667, 0.0683], ["C", 0.5, 0.1667, 0.0683], ["C", 0.6667, 0.5, 0.0683], ["C", 0.8333, 0.8333, 0.0683], ["C", 0.6667, 1.0, 0.0683], ["C", 0.8333, 0.3333, 0.0683], ["C", 0.0, 0.6667, 0.0683], ["C", 0.0, 0.1667, 0.0683], ["Si", 0.1667, 0.5, 0.1095], ["Si", 0.3333, 0.8333, 0.1095], ["Si", 0.1667, 1.0, 0.1095], ["Si", 0.3333, 0.3333, 0.1095], ["Si", 0.5, 0.6667, 0.1095], ["Si", 0.5, 0.1667, 0.1095], ["Si", 0.6667, 0.5, 0.1095], ["Si", 0.8333, 0.8333, 0.1095], ["Si", 0.6667, 1.0, 0.1095], ["Si", 0.8333, 0.3333, 0.1095], ["Si", 0.0, 0.6667, 0.1095], ["Si", 0.0, 0.1667, 0.1095], ["C", 0.1667, 0.6667, 0.1232], ["C", 0.3333, 0.0, 0.1232], ["C", 0.1667, 0.1667, 0.1232], ["C", 0.3333, 0.5, 0.1232], ["C", 0.5, 0.8333, 0.1232], ["C", 0.5, 0.3333, 0.1232], ["C", 0.6667, 0.6667, 0.1232], ["C", 0.8333, 0.0, 0.1232], ["C", 0.6667, 0.1667, 0.1232], ["C", 0.8333, 0.5, 0.1232], ["C", 0.0, 0.8333, 0.1232], ["C", 0.0, 0.3333, 0.1232], ["Si", 0.1667, 0.6667, 0.1643], ["Si", 0.3333, 0.0, 0.1643], ["Si", 0.1667, 0.1667, 0.1643], ["Si", 0.3333, 0.5, 0.1643], ["Si", 0.5, 0.8333, 0.1643], ["Si", 0.5, 0.3333, 0.1643], ["Si", 0.6667, 0.6667, 0.1643], ["Si", 0.8333, 0.0, 0.1643], ["Si", 0.6667, 0.1667, 0.1643], ["Si", 0.8333, 0.5, 0.1643], ["Si", 0.0, 0.8333, 0.1643], ["Si", 0.0, 0.3333, 0.1643], ["C", 1.0, 0.5, 0.1778], ["C", 0.1667, 0.8333, 0.1778], ["C", 0.0, 0.0, 0.1778], ["C", 0.1667, 0.3333, 0.1778], ["C", 0.3333, 0.6667, 0.1778], ["C", 0.3333, 0.1667, 0.1778], ["C", 0.5, 0.5, 0.1778], ["C", 0.6667, 0.8333, 0.1778], ["C", 0.5, 1.0, 0.1778], ["C", 0.6667, 0.3333, 0.1778], ["C", 0.8333, 0.6667, 0.1778], ["C", 0.8333, 0.1667, 0.1778], ["Si", 1.0, 0.5, 0.219], ["Si", 0.1667, 0.8333, 0.219], ["Si", 0.0, 0.0, 0.219], ["Si", 0.1667, 0.3333, 0.219], ["Si", 0.3333, 0.6667, 0.219], ["Si", 0.3333, 0.1667, 0.219], ["Si", 0.5, 0.5, 0.219], ["Si", 0.6667, 0.8333, 0.219], ["Si", 0.5, 1.0, 0.219], ["Si", 0.6667, 0.3333, 0.219], ["Si", 0.8333, 0.6667, 0.219], ["Si", 0.8333, 0.1667, 0.219], ["C", 0.1667, 0.6667, 0.2327], ["C", 0.3333, 0.0, 0.2327], ["C", 0.1667, 0.1667, 0.2327], ["C", 0.3333, 0.5, 0.2327], ["C", 0.5, 0.8333, 0.2327], ["C", 0.5, 0.3333, 0.2327], ["C", 0.6667, 0.6667, 0.2327], ["C", 0.8333, 0.0, 0.2327], ["C", 0.6667, 0.1667, 0.2327], ["C", 0.8333, 0.5, 0.2327], ["C", 0.0, 0.8333, 0.2327], ["C", 0.0, 0.3333, 0.2327], ["H", 0.1667, 0.6667, 0.256], ["H", 0.3333, 0.0, 0.256], ["H", 0.1667, 0.1667, 0.256], ["H", 0.3333, 0.5, 0.256], ["H", 0.5, 0.8333, 0.256], ["H", 0.5, 0.3333, 0.256], ["H", 0.6667, 0.6667, 0.256], ["H", 0.8333, 0.0, 0.256], ["H", 0.6667, 0.1667, 0.256], ["H", 0.8333, 0.5, 0.256], ["H", 0.0, 0.8333, 0.256], ["H", 0.0, 0.3333, 0.256], ["O", 0.7089, 0.5788, 0.6813], ["Pr", 0.3137, 0.7762, 0.7989], ["Pr", 0.8974, 0.5786, 0.7994], ["O", 0.6739, 0.353, 0.9622], ["O", 0.7514, 0.3481, 0.7828], ["O", 0.6804, 0.8344, 0.6319], ["Pr", 0.9429, 0.0645, 0.8669], ["O", 0.9564, 0.2905, 0.8508], ["O", 0.3844, 0.9732, 0.8372], ["Pr", 0.0573, 0.3338, 0.8041], ["O", 0.2697, 0.836, 0.7441], ["O", 0.1717, 0.8347, 0.6317], ["O", 0.825, 0.6524, 0.6294], ["O", 0.24, 0.2936, 0.8158], ["Pr", 0.189, 0.0115, 0.9294], ["O", 0.5127, 0.5356, 0.9669], ["O", 0.0958, 0.5456, 0.7816], ["Pr", 0.3771, 0.9686, 0.6681], ["Pr", 0.7076, 0.8687, 0.7955], ["O", 0.8755, 0.042, 0.6823], ["Pr", 0.0011, 0.7154, 0.668], ["O", 0.7407, 0.8847, 0.7428], ["Pr", 0.5938, 0.239, 0.7441], ["O", 0.7313, 0.6551, 0.784], ["O", 0.2128, 0.3638, 0.7435], ["O", 0.6782, 0.5742, 0.9096], ["O", 0.1041, 0.7968, 0.811], ["O", 0.1643, 0.6353, 0.6808], ["Al", 0.1271, 0.8589, 0.7294], ["Pr", 0.4599, 0.4501, 0.7906], ["O", 0.3284, 0.8951, 0.9034], ["O", 0.3208, 0.6927, 0.8525], ["O", 0.9898, 0.9949, 0.6314], ["O", 0.6667, 0.1894, 0.8641], ["O", 0.95, 0.0945, 0.7879], ["O", 0.1668, 0.8249, 0.9632], ["O", 0.781, 0.0315, 0.9027], ["O", 0.4953, 0.739, 0.9035], ["O", 0.5196, 0.5053, 0.6307], ["O", 0.8531, 0.3668, 0.9061], ["Pr", 0.3351, 0.2409, 0.8617], ["Al", 0.8412, 0.3482, 0.8676], ["O", 0.3414, 0.182, 0.964], ["Pr", 0.6209, 0.1742, 0.9284], ["O", 0.7177, 0.8507, 0.8476], ["Pr", 0.0215, 0.3014, 0.9291], ["Pr", 0.7914, 0.2335, 0.6754], ["O", 0.476, 0.6307, 0.7209], ["O", 0.9961, 0.0016, 0.9618], ["Pr", 0.9512, 0.1009, 0.7343], ["Pr", 0.1636, 0.042, 0.7955], ["O", 0.0203, 0.5083, 0.963], ["Pr", 0.4881, 0.6551, 0.6681], ["Al", 0.3423, 0.5971, 0.8819], ["O", 0.5233, 0.0143, 0.6307], ["Pr", 0.3374, 0.7457, 0.9409], ["O", 0.1269, 0.0176, 0.8487], ["Pr", 0.6742, 0.6019, 0.8625], ["Al", 0.8336, 0.9887, 0.6462], ["O", 0.5074, 0.8615, 0.686], ["Pr", 0.7345, 0.6651, 0.7313], ["Pr", 0.4183, 0.399, 0.9296], ["Al", 0.1392, 0.4979, 0.6531], ["O", 0.3108, 0.6391, 0.6327], ["O", 0.2104, 0.5361, 0.9093], ["O", 0.4876, 0.9925, 0.9636], ["O", 0.464, 0.6799, 0.7875], ["O", 0.1943, 0.3519, 0.9642], ["O", 0.9728, 0.677, 0.7244], ["O", 0.3549, 0.395, 0.6868], ["Pr", 0.1729, 0.1963, 0.6663], ["O", 0.9965, 0.4963, 0.6321], ["O", 0.9865, 0.8139, 0.9014], ["Pr", 0.0838, 0.5038, 0.7265], ["O", 0.5521, 0.3975, 0.8325], ["O", 0.8291, 0.6892, 0.9652], ["O", 0.5669, 0.1507, 0.6989], ["O", 0.0653, 0.9602, 0.7488], ["Pr", 0.5404, 0.9248, 0.8707], ["Pr", 0.8952, 0.5846, 0.9302], ["O", 0.8255, 0.1779, 0.9625], ["O", 0.4106, 0.1876, 0.7828], ["O", 0.8686, 0.5161, 0.8515], ["O", 0.4353, 0.2139, 0.9059], ["O", 0.5667, 0.99, 0.7828], ["O", 0.0544, 0.3591, 0.6807], ["O", 0.3235, 0.1592, 0.6336], ["O", 0.4128, 0.4817, 0.8751], ["O", 0.8343, 0.1435, 0.6306], ["Al", 0.6703, 0.5041, 0.6465], ["O", 0.167, 0.3542, 0.6312], ["Pr", 0.7578, 0.8261, 0.9302], ["Pr", 0.1523, 0.8151, 0.8628], ["Pr", 0.5015, 0.852, 0.7343], ["O", 0.8594, 0.2753, 0.7266], ["O", 0.1583, 0.9364, 0.6935], ["O", 0.1429, 0.1907, 0.9003], ["Al", 0.3781, 0.4371, 0.7235], ["Pr", 0.5799, 0.1818, 0.8161], ["O", 0.5234, 0.4224, 0.7406], ["O", 0.6298, 0.8327, 0.9663], ["O", 0.6755, 0.3501, 0.6333]]}, "structure_after_r2scan": {"lattice_angstrom": [[9.228, 5.328, 0.0], [-9.228, 5.328, 0.0], [0.0, 0.0, 45.99]], "sites_fractional": [["Si", 0.0005, 0.5003, 0.5955], ["Si", 0.1684, 0.8308, 0.5967], ["Si", 0.0005, 0.9962, 0.5947], ["Si", 0.1658, 0.3331, 0.5976], ["Si", 0.3317, 0.6618, 0.5965], ["Si", 0.3343, 0.1623, 0.5969], ["Si", 0.501, 0.4952, 0.5944], ["Si", 0.6666, 0.8274, 0.5956], ["Si", 0.5032, 0.0006, 0.5969], ["Si", 0.6692, 0.3302, 0.5965], ["Si", 0.8342, 0.6638, 0.5941], ["Si", 0.8323, 0.1603, 0.596], ["C", 0.1679, 0.665, 0.5821], ["C", 0.3344, 0.9973, 0.5827], ["C", 0.1674, 0.1663, 0.5834], ["C", 0.3335, 0.4964, 0.5827], ["C", 0.4999, 0.8302, 0.5834], ["C", 0.501, 0.3285, 0.5824], ["C", 0.6667, 0.6633, 0.5813], ["C", 0.833, 0.9955, 0.5817], ["C", 0.6693, 0.1656, 0.5826], ["C", 0.8338, 0.497, 0.5817], ["C", 0.0017, 0.831, 0.5822], ["C", 0.999, 0.3307, 0.5832], ["Si", 0.1672, 0.6668, 0.5413], ["Si", 0.3335, 0.9994, 0.5416], ["Si", 0.167, 0.1672, 0.5417], ["Si", 0.3329, 0.4991, 0.5414], ["Si", 0.4996, 0.8326, 0.5417], ["Si", 0.5001, 0.3319, 0.5413], ["Si", 0.6666, 0.6663, 0.5407], ["Si", 0.833, 0.9991, 0.5409], ["Si", 0.6672, 0.1669, 0.5414], ["Si", 0.8333, 0.499, 0.5409], ["Si", 0.0005, 0.8329, 0.5411], ["Si", 0.9997, 0.3327, 0.5416], ["C", 0.1667, 0.5, 0.5276], ["C", 0.3333, 0.8333, 0.5276], ["C", 0.1667, 1.0, 0.5276], ["C", 0.3333, 0.3333, 0.5276], ["C", 0.5, 0.6667, 0.5276], ["C", 0.5, 0.1667, 0.5276], ["C", 0.6667, 0.5, 0.5276], ["C", 0.8333, 0.8333, 0.5276], ["C", 0.6667, 1.0, 0.5276], ["C", 0.8333, 0.3333, 0.5276], ["C", 0.0, 0.6667, 0.5276], ["C", 0.0, 0.1667, 0.5276], ["Si", 0.1667, 0.5, 0.4864], ["Si", 0.3333, 0.8333, 0.4864], ["Si", 0.1667, 1.0, 0.4864], ["Si", 0.3333, 0.3333, 0.4864], ["Si", 0.5, 0.6667, 0.4864], ["Si", 0.5, 0.1667, 0.4864], ["Si", 0.6667, 0.5, 0.4864], ["Si", 0.8333, 0.8333, 0.4864], ["Si", 0.6667, 1.0, 0.4864], ["Si", 0.8333, 0.3333, 0.4864], ["Si", 0.0, 0.6667, 0.4864], ["Si", 0.0, 0.1667, 0.4864], ["C", 0.1667, 0.6667, 0.4727], ["C", 0.3333, 0.0, 0.4727], ["C", 0.1667, 0.1667, 0.4727], ["C", 0.3333, 0.5, 0.4727], ["C", 0.5, 0.8333, 0.4727], ["C", 0.5, 0.3333, 0.4727], ["C", 0.6667, 0.6667, 0.4727], ["C", 0.8333, 0.0, 0.4727], ["C", 0.6667, 0.1667, 0.4727], ["C", 0.8333, 0.5, 0.4727], ["C", 0.0, 0.8333, 0.4727], ["C", 0.0, 0.3333, 0.4727], ["Si", 0.1667, 0.6667, 0.4316], ["Si", 0.3333, 0.0, 0.4316], ["Si", 0.1667, 0.1667, 0.4316], ["Si", 0.3333, 0.5, 0.4316], ["Si", 0.5, 0.8333, 0.4316], ["Si", 0.5, 0.3333, 0.4316], ["Si", 0.6667, 0.6667, 0.4316], ["Si", 0.8333, 0.0, 0.4316], ["Si", 0.6667, 0.1667, 0.4316], ["Si", 0.8333, 0.5, 0.4316], ["Si", 0.0, 0.8333, 0.4316], ["Si", 0.0, 0.3333, 0.4316], ["C", 1.0, 0.5, 0.4181], ["C", 0.1667, 0.8333, 0.4181], ["C", 0.0, 0.0, 0.4181], ["C", 0.1667, 0.3333, 0.4181], ["C", 0.3333, 0.6667, 0.4181], ["C", 0.3333, 0.1667, 0.4181], ["C", 0.5, 0.5, 0.4181], ["C", 0.6667, 0.8333, 0.4181], ["C", 0.5, 1.0, 0.4181], ["C", 0.6667, 0.3333, 0.4181], ["C", 0.8333, 0.6667, 0.4181], ["C", 0.8333, 0.1667, 0.4181], ["Si", 1.0, 0.5, 0.3769], ["Si", 0.1667, 0.8333, 0.3769], ["Si", 0.0, 0.0, 0.3769], ["Si", 0.1667, 0.3333, 0.3769], ["Si", 0.3333, 0.6667, 0.3769], ["Si", 0.3333, 0.1667, 0.3769], ["Si", 0.5, 0.5, 0.3769], ["Si", 0.6667, 0.8333, 0.3769], ["Si", 0.5, 1.0, 0.3769], ["Si", 0.6667, 0.3333, 0.3769], ["Si", 0.8333, 0.6667, 0.3769], ["Si", 0.8333, 0.1667, 0.3769], ["C", 0.1667, 0.6667, 0.3632], ["C", 0.3333, 0.0, 0.3632], ["C", 0.1667, 0.1667, 0.3632], ["C", 0.3333, 0.5, 0.3632], ["C", 0.5, 0.8333, 0.3632], ["C", 0.5, 0.3333, 0.3632], ["C", 0.6667, 0.6667, 0.3632], ["C", 0.8333, 0.0, 0.3632], ["C", 0.6667, 0.1667, 0.3632], ["C", 0.8333, 0.5, 0.3632], ["C", 0.0, 0.8333, 0.3632], ["C", 0.0, 0.3333, 0.3632], ["H", 0.1667, 0.6667, 0.3399], ["H", 0.3333, 0.0, 0.3399], ["H", 0.1667, 0.1667, 0.3399], ["H", 0.3333, 0.5, 0.3399], ["H", 0.5, 0.8333, 0.3399], ["H", 0.5, 0.3333, 0.3399], ["H", 0.6667, 0.6667, 0.3399], ["H", 0.8333, 0.0, 0.3399], ["H", 0.6667, 0.1667, 0.3399], ["H", 0.8333, 0.5, 0.3399], ["H", 0.0, 0.8333, 0.3399], ["H", 0.0, 0.3333, 0.3399], ["Si", 0.0005, 0.4978, 0.9984], ["Si", 0.1666, 0.8361, 0.999], ["Si", 0.9975, 0.0011, 0.9973], ["Si", 0.1673, 0.3333, 0.9995], ["Si", 0.332, 0.6662, 0.0108], ["Si", 0.3335, 0.1717, 0.999], ["Si", 0.5054, 0.5092, 0.0004], ["Si", 0.6591, 0.834, 0.0006], ["Si", 0.4971, 0.005, 0.9995], ["Si", 0.6672, 0.339, 0.9977], ["Si", 0.8332, 0.6726, 1.0], ["Si", 0.8283, 0.167, 0.998], ["C", 0.1643, 0.6673, 0.0136], ["C", 0.3315, 0.0031, 0.0132], ["C", 0.1647, 0.1667, 0.013], ["C", 0.3333, 0.4997, 0.0147], ["C", 0.4963, 0.8376, 0.0151], ["C", 0.501, 0.3382, 0.0128], ["C", 0.6681, 0.6724, 0.0147], ["C", 0.8304, 0.0008, 0.0123], ["C", 0.6645, 0.1701, 0.0127], ["C", 0.835, 0.5034, 0.0123], ["C", 0.0015, 0.8371, 0.013], ["C", 0.9992, 0.3325, 0.0127], ["Si", 0.1651, 0.6666, 0.0557], ["Si", 0.3328, 0.0013, 0.0542], ["Si", 0.1654, 0.1656, 0.054], ["Si", 0.3331, 0.4984, 0.056], ["Si", 0.5003, 0.8351, 0.0562], ["Si", 0.5008, 0.3341, 0.054], ["Si", 0.6678, 0.6677, 0.0549], ["Si", 0.8337, 0.0002, 0.0538], ["Si", 0.6662, 0.1679, 0.0539], ["Si", 0.8331, 0.4997, 0.0538], ["Si", 0.0006, 0.835, 0.0541], ["Si", 0.9989, 0.3321, 0.0539], ["C", 0.1667, 0.5, 0.0683], ["C", 0.3333, 0.8333, 0.0683], ["C", 0.1667, 1.0, 0.0683], ["C", 0.3333, 0.3333, 0.0683], ["C", 0.5, 0.6667, 0.0683], ["C", 0.5, 0.1667, 0.0683], ["C", 0.6667, 0.5, 0.0683], ["C", 0.8333, 0.8333, 0.0683], ["C", 0.6667, 1.0, 0.0683], ["C", 0.8333, 0.3333, 0.0683], ["C", 0.0, 0.6667, 0.0683], ["C", 0.0, 0.1667, 0.0683], ["Si", 0.1667, 0.5, 0.1095], ["Si", 0.3333, 0.8333, 0.1095], ["Si", 0.1667, 1.0, 0.1095], ["Si", 0.3333, 0.3333, 0.1095], ["Si", 0.5, 0.6667, 0.1095], ["Si", 0.5, 0.1667, 0.1095], ["Si", 0.6667, 0.5, 0.1095], ["Si", 0.8333, 0.8333, 0.1095], ["Si", 0.6667, 1.0, 0.1095], ["Si", 0.8333, 0.3333, 0.1095], ["Si", 0.0, 0.6667, 0.1095], ["Si", 0.0, 0.1667, 0.1095], ["C", 0.1667, 0.6667, 0.1232], ["C", 0.3333, 0.0, 0.1232], ["C", 0.1667, 0.1667, 0.1232], ["C", 0.3333, 0.5, 0.1232], ["C", 0.5, 0.8333, 0.1232], ["C", 0.5, 0.3333, 0.1232], ["C", 0.6667, 0.6667, 0.1232], ["C", 0.8333, 0.0, 0.1232], ["C", 0.6667, 0.1667, 0.1232], ["C", 0.8333, 0.5, 0.1232], ["C", 0.0, 0.8333, 0.1232], ["C", 0.0, 0.3333, 0.1232], ["Si", 0.1667, 0.6667, 0.1643], ["Si", 0.3333, 0.0, 0.1643], ["Si", 0.1667, 0.1667, 0.1643], ["Si", 0.3333, 0.5, 0.1643], ["Si", 0.5, 0.8333, 0.1643], ["Si", 0.5, 0.3333, 0.1643], ["Si", 0.6667, 0.6667, 0.1643], ["Si", 0.8333, 0.0, 0.1643], ["Si", 0.6667, 0.1667, 0.1643], ["Si", 0.8333, 0.5, 0.1643], ["Si", 0.0, 0.8333, 0.1643], ["Si", 0.0, 0.3333, 0.1643], ["C", 1.0, 0.5, 0.1778], ["C", 0.1667, 0.8333, 0.1778], ["C", 0.0, 0.0, 0.1778], ["C", 0.1667, 0.3333, 0.1778], ["C", 0.3333, 0.6667, 0.1778], ["C", 0.3333, 0.1667, 0.1778], ["C", 0.5, 0.5, 0.1778], ["C", 0.6667, 0.8333, 0.1778], ["C", 0.5, 1.0, 0.1778], ["C", 0.6667, 0.3333, 0.1778], ["C", 0.8333, 0.6667, 0.1778], ["C", 0.8333, 0.1667, 0.1778], ["Si", 1.0, 0.5, 0.219], ["Si", 0.1667, 0.8333, 0.219], ["Si", 0.0, 0.0, 0.219], ["Si", 0.1667, 0.3333, 0.219], ["Si", 0.3333, 0.6667, 0.219], ["Si", 0.3333, 0.1667, 0.219], ["Si", 0.5, 0.5, 0.219], ["Si", 0.6667, 0.8333, 0.219], ["Si", 0.5, 1.0, 0.219], ["Si", 0.6667, 0.3333, 0.219], ["Si", 0.8333, 0.6667, 0.219], ["Si", 0.8333, 0.1667, 0.219], ["C", 0.1667, 0.6667, 0.2327], ["C", 0.3333, 0.0, 0.2327], ["C", 0.1667, 0.1667, 0.2327], ["C", 0.3333, 0.5, 0.2327], ["C", 0.5, 0.8333, 0.2327], ["C", 0.5, 0.3333, 0.2327], ["C", 0.6667, 0.6667, 0.2327], ["C", 0.8333, 0.0, 0.2327], ["C", 0.6667, 0.1667, 0.2327], ["C", 0.8333, 0.5, 0.2327], ["C", 0.0, 0.8333, 0.2327], ["C", 0.0, 0.3333, 0.2327], ["H", 0.1667, 0.6667, 0.256], ["H", 0.3333, 0.0, 0.256], ["H", 0.1667, 0.1667, 0.256], ["H", 0.3333, 0.5, 0.256], ["H", 0.5, 0.8333, 0.256], ["H", 0.5, 0.3333, 0.256], ["H", 0.6667, 0.6667, 0.256], ["H", 0.8333, 0.0, 0.256], ["H", 0.6667, 0.1667, 0.256], ["H", 0.8333, 0.5, 0.256], ["H", 0.0, 0.8333, 0.256], ["H", 0.0, 0.3333, 0.256], ["O", 0.7009, 0.5595, 0.6808], ["Pr", 0.3024, 0.7563, 0.7954], ["Pr", 0.8862, 0.5511, 0.8009], ["O", 0.6716, 0.3478, 0.962], ["O", 0.7622, 0.302, 0.7902], ["O", 0.6798, 0.8251, 0.6317], ["Pr", 0.9305, 0.0407, 0.865], ["O", 0.9249, 0.2538, 0.8498], ["O", 0.3927, 0.9392, 0.8352], ["Pr", 0.0101, 0.2929, 0.8017], ["O", 0.2503, 0.7841, 0.7426], ["O", 0.1645, 0.827, 0.6322], ["O", 0.8247, 0.6487, 0.6298], ["O", 0.2084, 0.2654, 0.8149], ["Pr", 0.1786, 0.9992, 0.9296], ["O", 0.5103, 0.5356, 0.966], ["O", 0.0788, 0.5188, 0.7818], ["Pr", 0.362, 0.8998, 0.6678], ["Pr", 0.6897, 0.8289, 0.7937], ["O", 0.8885, 0.0364, 0.6821], ["Pr", 0.9901, 0.6748, 0.6674], ["O", 0.7287, 0.8464, 0.7417], ["Pr", 0.5872, 0.185, 0.7503], ["O", 0.7154, 0.6175, 0.7846], ["O", 0.1939, 0.3363, 0.7432], ["O", 0.6739, 0.5599, 0.9097], ["O", 0.094, 0.7724, 0.8123], ["O", 0.2018, 0.6292, 0.6814], ["Al", 0.1177, 0.8256, 0.7283], ["Pr", 0.4294, 0.4143, 0.7898], ["O", 0.3567, 0.8991, 0.9055], ["O", 0.3036, 0.6743, 0.8574], ["O", 0.9896, 0.9913, 0.6307], ["O", 0.6436, 0.1659, 0.8692], ["O", 0.9291, 0.0516, 0.788], ["O", 0.1729, 0.8239, 0.9636], ["O", 0.7764, 0.0001, 0.9019], ["O", 0.4934, 0.7192, 0.9058], ["O", 0.5194, 0.4974, 0.6302], ["O", 0.8478, 0.3491, 0.9064], ["Pr", 0.3086, 0.2299, 0.8622], ["Al", 0.8226, 0.3211, 0.8686], ["O", 0.3373, 0.1767, 0.9636], ["Pr", 0.5971, 0.1675, 0.9271], ["O", 0.7122, 0.8205, 0.8461], ["Pr", 0.0062, 0.2778, 0.9301], ["Pr", 0.7549, 0.1774, 0.6792], ["O", 0.4639, 0.5979, 0.7199], ["O", 0.9954, 0.9981, 0.9615], ["Pr", 0.9404, 0.0665, 0.7348], ["Pr", 0.1464, 0.0175, 0.7962], ["O", 0.0189, 0.5036, 0.9632], ["Pr", 0.4741, 0.6241, 0.6672], ["Al", 0.3343, 0.582, 0.8853], ["O", 0.5158, 0.0136, 0.6317], ["Pr", 0.3472, 0.7508, 0.9426], ["O", 0.1229, 0.997, 0.8496], ["Pr", 0.6559, 0.5741, 0.8621], ["Al", 0.8321, 0.9789, 0.6461], ["O", 0.5486, 0.8542, 0.6829], ["Pr", 0.7105, 0.6219, 0.731], ["Pr", 0.3915, 0.3875, 0.9304], ["Al", 0.1269, 0.4788, 0.6536], ["O", 0.3191, 0.6438, 0.6323], ["O", 0.215, 0.5157, 0.9145], ["O", 0.4878, 0.993, 0.9641], ["O", 0.4468, 0.6494, 0.789], ["O", 0.1882, 0.3434, 0.9645], ["O", 0.9589, 0.6453, 0.7225], ["O", 0.3203, 0.3628, 0.6865], ["Pr", 0.1755, 0.1453, 0.6654], ["O", 0.0082, 0.5098, 0.6312], ["O", 0.0071, 0.7852, 0.9026], ["Pr", 0.0746, 0.4817, 0.7266], ["O", 0.524, 0.3674, 0.8328], ["O", 0.8299, 0.6848, 0.9649], ["O", 0.5291, 0.0752, 0.7063], ["O", 0.0693, 0.9361, 0.7481], ["Pr", 0.5388, 0.9021, 0.8718], ["Pr", 0.8878, 0.5663, 0.9305], ["O", 0.8197, 0.1699, 0.963], ["O", 0.3955, 0.1566, 0.7859], ["O", 0.8366, 0.4796, 0.851], ["O", 0.4099, 0.2002, 0.9057], ["O", 0.5495, 0.9671, 0.7764], ["O", 0.9932, 0.3703, 0.6806], ["O", 0.3291, 0.1576, 0.6322], ["O", 0.4023, 0.4676, 0.8766], ["O", 0.8273, 0.1335, 0.6317], ["Al", 0.6693, 0.4952, 0.6455], ["O", 0.1609, 0.3446, 0.6339], ["Pr", 0.7369, 0.7954, 0.9311], ["Pr", 0.1632, 0.8013, 0.8627], ["Pr", 0.4972, 0.8282, 0.7309], ["O", 0.8392, 0.2272, 0.7301], ["O", 0.1518, 0.9, 0.6918], ["O", 0.1222, 0.1727, 0.9005], ["Al", 0.3597, 0.4046, 0.723], ["Pr", 0.5653, 0.1718, 0.8214], ["O", 0.5001, 0.3838, 0.7411], ["O", 0.6173, 0.8267, 0.9665], ["O", 0.6769, 0.3446, 0.6328]]}, "definitions": "The barrier for holes is the channel's valence edge less the insulator's, and that for electrons is the insulator's conduction edge less the channel's. By our own rule, the glass's valence edge passes over one filled level for every 20 anions, which in oxides usually puts it 0.2 to 0.7 eV under the highest, and with nitrogen can put it further. Its conduction edge passes over up to as many empty levels that are spread over fewer than ten atoms.", "run_times": ["r²SCAN and HSE06 on the channel's crystal in our DFT code (8 atoms): 8 s on 16 vCPUs (Intel Xeon).", "melt, quench and vibrations of the glass with PET-MAD, 6 runs (100 atoms): 2,205 to 2,374 s each on 4 vCPUs (AMD EPYC).", "r²SCAN relaxation of the glass in our DFT code, 6 runs (100 atoms): 181 to 1,459 s each on 16 vCPUs (AMD EPYC, Intel Xeon).", "levels of the glass in our DFT code, once with HSE06 and twice with dielectric-dependent PBE0, 6 runs (100 atoms): 278 to 537 s each on 16 vCPUs (AMD EPYC, Intel Xeon).", "melt and quench of the insulator on the channel with PET-MAD, 10 runs (270 atoms): 1,106 to 2,101 s each on 16 vCPUs (AMD EPYC).", "r²SCAN relaxation of the stack in our DFT code, 10 runs (366 atoms): 326 to 868 s each on 16 vCPUs (Intel Xeon)."]}